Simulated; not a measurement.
{"material": "amorphous Si₈₄Sr₁₆ oxynitride with 57% N", "family": "silicate glasses and oxynitrides", "design": {"base": "Si", "second": "Sr", "second_percent": 16, "third": null, "third_percent": 0, "fourth": null, "fourth_percent": 0, "nitrogen": 57}, "nominal_atomic_percent": {"N": 33.56, "O": 25.32, "Si": 34.54, "Sr": 6.58}, "method": "One cell of this glass, which learned potentials quenched from the melt and DFT then relaxed. One cell's values scatter about the glass's. Springs kept the hot anions from pairing. So fast a quench leaves more disorder than a real glass has, and the composition may really crystallise or unmix. VASP then calculated the cells in r²SCAN+rVV10 at one k-point, without spin. A cell counts as relaxed if no force is over 0.15 eV/Å. A learned potential proposes how the ions follow a strain or a field, and directions in which it slides are pinned. That can leave one cell's modulus a fifth too high. The moduli are Voigt's averages, an upper bound. Neighbours are counted within 1.32 times the cation's usual distance to its three nearest anions, and their means are over the cations. The mean bond length averages each kind of bond's median. The formation energy is from the elements' crystals and molecules, whose runs had their own cutoff and k-meshes, with no correction. The electrons' responses are plain r²SCAN's. The spectrum is of independent electrons on a finer mesh, with the empty bands raised by HSE06's shift. Tauc's line is fitted where α is 30,000 to 200,000 per cm, and no gap is given where it ends well below the cells' lowest transitions. The index is at 633 nm, from ε∞ in a finite field, with that spectrum's dispersion.", "check_against_measurements": {"summary": "Against measurements on dense films and bulk glasses of oxides and oxynitrides, this method's mean error, and its root-mean-square error in a change, were: density 1% low and 5% (45 cases); Young's modulus 18% low and 21% (29 cases); index 1% high and 3% (34 cases); dielectric constant κ 3% low and 37% (76 cases); Tauc gap 13% low and 23% (31 cases, and 1 with no value). Over amorphous materials of all sorts, they were 1% high and 2% for 50 bond lengths, and 1% high and 13% for 53 coordination numbers. No formation energy or thermal conductivity was compared.", "properties": {"density": {"bar": "met", "least_change_taken_as_resolved": "12%"}, "Young's modulus": {"bar": "missed, with an error in a change of 21% (23% among films), against a bar of 11% and 64% for predicting no change", "least_change_taken_as_resolved": "26%"}, "refractive index": {"bar": "missed, with an error in a change of 4.1% among films, against a bar of 3.5% and 19% for predicting no change", "least_change_taken_as_resolved": "7%"}, "dielectric constant κ": {"bar": "missed, with an error in a change of 37% (45% among films), against a bar of 15% and 90% for predicting no change", "least_change_taken_as_resolved": "57%"}, "Tauc gap": {"bar": "missed, with an error in a change of 23%, against a bar of 9% and 39% for predicting no change", "least_change_taken_as_resolved": "26%"}, "mean bond length": {"bar": "missed, with an error in a change of 2.7% among films, against a bar of 2% and 22% for predicting no change", "least_change_taken_as_resolved": "4%"}, "mean coordination number": {"bar": "missed, with an error in a change of 13% (15% among films), against a bar of 10% and 69% for predicting no change", "least_change_taken_as_resolved": "17%"}}}, "atoms_in_the_cell": {"N": 34, "O": 26, "Si": 35, "Sr": 7}, "density_g_per_cm3": 3.103, "youngs_modulus_gpa": 118.716, "mean_coordination": 4.524, "mean_bond_length_angstrom": 1.992, "formation_energy_ev_per_atom": -1.918, "static_dielectric_constant": 8.939, "refractive_index": 1.815, "tauc_gap_ev": 4.849, "bulk_modulus_gpa": 92.432, "shear_modulus_gpa": 46.159, "electronic_dielectric_constant": 3.215, "hse06_gap_between_levels_at_gamma_ev": 4.162, "failures": [], "structure_from_the_learned_potential": {"cubic_cell_side_angstrom": 11.007, "positions_angstrom": {"N": [[0.577, 5.41, 4.626], [5.068, 4.111, 7.361], [4.745, 7.056, 6.625], [2.926, 5.104, 7.874], [10.731, 8.64, 6.558], [0.102, 0.748, 2.386], [1.867, 10.652, 6.985], [0.022, 8.687, 0.353], [6.795, 10.585, 9.397], [9.702, 5.572, 6.937], [6.616, 8.533, 4.817], [7.701, 3.634, 7.271], [8.684, 10.329, 3.619], [0.382, 4.698, 8.858], [2.641, 1.853, 0.93], [8.924, 4.4, 4.897], [9.329, 10.963, 10.181], [6.388, 0.342, 3.626], [8.508, 2.051, 2.83], [5.867, 1.514, 7.723], [2.206, 10.098, 1.345], [4.401, 2.18, 3.028], [10.93, 0.053, 5.063], [9.945, 7.219, 9.223], [0.594, 0.582, 10.685], [9.728, 2.38, 8.817], [3.075, 2.189, 6.996], [1.519, 7.306, 8.25], [7.302, 0.024, 1.107], [7.198, 2.517, 9.878], [2.56, 7.444, 1.728], [10.425, 3.572, 2.897], [3.595, 4.542, 1.421], [0.174, 8.941, 3.116]], "O": [[2.247, 6.004, 10.484], [6.659, 5.951, 0.459], [4.906, 10.011, 7.54], [2.986, 0.543, 9.332], [0.07, 3.297, 6.479], [1.088, 1.935, 8.519], [3.5, 3.154, 9.56], [7.045, 10.795, 6.111], [5.029, 8.492, 9.729], [7.49, 7.157, 2.755], [4.795, 6.71, 3.566], [8.7, 4.827, 9.405], [4.611, 0.599, 5.373], [4.99, 1.342, 10.577], [0.123, 9.61, 8.894], [1.033, 5.363, 1.828], [1.981, 3.341, 3.269], [5.177, 8.665, 2.355], [6.151, 2.662, 5.237], [7.218, 6.235, 6.069], [8.294, 8.696, 10.829], [6.89, 8.411, 7.634], [9.92, 2.462, 0.529], [9.287, 6.561, 0.95], [7.908, 4.661, 2.342], [3.083, 8.733, 4.084]], "Si": [[3.544, 3.45, 7.932], [1.427, 0.567, 1.172], [9.629, 7.732, 10.875], [0.787, 4.508, 3.182], [10.108, 2.112, 2.117], [6.204, 2.965, 6.853], [10.528, 4.639, 5.68], [3.391, 1.754, 10.373], [5.371, 1.593, 4.233], [7.774, 0.513, 2.605], [7.231, 10.167, 4.58], [8.786, 3.711, 3.349], [7.802, 6.099, 1.492], [8.253, 3.328, 8.914], [7.867, 10.29, 10.768], [4.431, 5.647, 7.324], [2.464, 5.758, 1.108], [0.127, 3.141, 8.123], [1.213, 8.762, 1.788], [10.142, 1.48, 10.286], [3.223, 3.09, 2.174], [10.509, 10.447, 3.534], [10.823, 10.113, 10.415], [0.559, 10.068, 6.199], [6.088, 7.708, 3.356], [1.746, 5.786, 8.932], [9.914, 5.618, 8.662], [2.277, 0.986, 7.87], [0.064, 8.111, 8.17], [5.884, 9.264, 8.678], [8.199, 4.974, 6.334], [6.233, 1.254, 9.42], [5.496, 0.219, 6.683], [6.319, 7.603, 6.315], [3.732, 7.9, 2.918]], "Sr": [[5.958, 3.779, 0.729], [9.625, 7.453, 4.331], [8.98, 10.921, 7.617], [2.77, 8.831, 9.931], [2.16, 1.329, 4.8], [4.754, 10.889, 1.616], [2.221, 7.299, 5.749]]}}, "structure_relaxed_by_dft": {"cubic_cell_side_angstrom": 11.003, "positions_angstrom": {"N": [[0.582, 5.417, 4.622], [5.058, 4.11, 7.334], [4.732, 7.075, 6.637], [2.925, 5.11, 7.874], [10.722, 8.634, 6.54], [0.103, 0.751, 2.385], [1.874, 10.623, 6.99], [0.025, 8.686, 0.347], [6.791, 10.58, 9.398], [9.699, 5.571, 6.931], [6.611, 8.52, 4.819], [7.693, 3.638, 7.27], [8.683, 10.327, 3.632], [0.385, 4.689, 8.852], [2.643, 1.855, 0.932], [8.917, 4.405, 4.897], [9.317, 10.98, 10.191], [6.384, 0.341, 3.631], [8.503, 2.057, 2.815], [5.867, 1.512, 7.716], [2.21, 10.092, 1.349], [4.397, 2.176, 3.026], [10.936, 0.062, 5.063], [9.944, 7.21, 9.212], [0.6, 0.58, 10.675], [9.721, 2.389, 8.811], [3.067, 2.184, 6.993], [1.512, 7.313, 8.25], [7.291, 0.02, 1.116], [7.19, 2.521, 9.881], [2.559, 7.434, 1.731], [10.428, 3.57, 2.915], [3.608, 4.541, 1.422], [0.181, 8.939, 3.122]], "O": [[2.247, 6.006, 10.477], [6.645, 5.924, 0.456], [4.9, 10.005, 7.549], [2.99, 0.543, 9.329], [0.079, 3.293, 6.467], [1.068, 1.903, 8.498], [3.503, 3.156, 9.552], [7.037, 10.779, 6.114], [5.026, 8.483, 9.733], [7.485, 7.157, 2.739], [4.794, 6.694, 3.564], [8.693, 4.825, 9.399], [4.599, 0.595, 5.375], [4.991, 1.342, 10.578], [0.072, 9.61, 8.878], [1.042, 5.347, 1.814], [1.987, 3.343, 3.271], [5.175, 8.661, 2.361], [6.147, 2.658, 5.23], [7.203, 6.232, 6.059], [8.303, 8.701, 10.811], [6.897, 8.407, 7.637], [9.947, 2.477, 0.527], [9.281, 6.557, 0.94], [7.918, 4.664, 2.343], [3.089, 8.717, 4.095]], "Si": [[3.536, 3.455, 7.921], [1.429, 0.564, 1.168], [9.631, 7.726, 10.858], [0.792, 4.514, 3.182], [10.111, 2.12, 2.116], [6.2, 2.964, 6.848], [10.525, 4.637, 5.672], [3.394, 1.759, 10.372], [5.36, 1.585, 4.236], [7.772, 0.511, 2.613], [7.224, 10.155, 4.58], [8.786, 3.706, 3.355], [7.796, 6.092, 1.482], [8.242, 3.327, 8.911], [7.861, 10.293, 10.767], [4.427, 5.648, 7.312], [2.476, 5.754, 1.101], [0.127, 3.135, 8.115], [1.217, 8.756, 1.787], [10.147, 1.491, 10.275], [3.225, 3.092, 2.17], [10.509, 10.447, 3.537], [10.806, 10.116, 10.41], [0.566, 10.058, 6.189], [6.087, 7.699, 3.36], [1.742, 5.789, 8.928], [9.912, 5.607, 8.659], [2.279, 0.975, 7.864], [0.053, 8.108, 8.157], [5.887, 9.257, 8.682], [8.193, 4.979, 6.334], [6.233, 1.256, 9.414], [5.491, 0.214, 6.684], [6.309, 7.598, 6.32], [3.726, 7.886, 2.915]], "Sr": [[5.984, 3.739, 0.772], [9.624, 7.452, 4.338], [8.97, 10.908, 7.623], [2.77, 8.866, 9.872], [2.139, 1.369, 4.814], [4.741, 10.885, 1.62], [2.218, 7.285, 5.746]]}}, "run_times": ["melt and quench on the learned potential PET-MAD-S 1.6 (with VASP's single points, to correct its pressure), 6 runs (100 to 102 atoms): 5,305 to 8,154 s each on 4 vCPUs (AMD EPYC).", "r²SCAN+rVV10 relaxation in VASP, 6 runs (100 to 102 atoms): 399 to 1,129 s each on 16 vCPUs (AMD EPYC).", "r²SCAN response to a field in VASP, 4 runs (100 to 102 atoms): 742 to 1,281 s each on 16 vCPUs (AMD EPYC, Intel Xeon).", "r²SCAN+rVV10 force constants in VASP, 4 runs (100 to 102 atoms): 512 to 642 s each on 16 vCPUs (AMD EPYC, Intel Xeon).", "r²SCAN+rVV10 elastic constants in VASP, 6 runs (100 to 102 atoms): 845 to 1,107 s each on 16 vCPUs (AMD EPYC, Intel Xeon).", "HSE06 levels in VASP, 4 runs (100 to 102 atoms): 105 to 164 s each on 16 vCPUs (AMD EPYC, Intel Xeon).", "r²SCAN optical spectrum in VASP, 4 runs (100 to 102 atoms): 465 to 1,091 s each on 16 vCPUs (AMD EPYC, Intel Xeon)."]}